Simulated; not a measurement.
{"formula": "K5CuSb2", "space_group": "R-3m", "property": "orbital make-up of the electronic states", "method": {"name": "r²SCAN+rVV10, with Löwdin's projections of the states", "program": "our DFT code", "known_error": "In our tests on 61 crystals, our DFT code and VASP agreed within 0.05 eV on a centre and 1 point on a share nine times in ten, but another choice of orbitals often changes a share by 10 to 60% of itself, and typically moves a centre by 0.1 eV, or by 0.3 for an early metal's d and 0.7 for a metal's p."}, "notes": ["Our DFT code projects the states on free atoms' orbitals, made orthogonal by Löwdin's method, and our own script averages over energy, so counts and shares are approximate.", "A shell's centre is the mean energy of the middle 80% of its filled states, over all its element's atoms, and its marks are the means around their 10% and 90% points. Its count includes its share of the bonds, so a formally empty shell has one too.", "Energies are from the valence-band top, and states are counted down to −12 eV, or −17 for K 3p, Sb 5s and Sb 5p. A shell may have gaps between its marks, so its centre is a mean and needn't be a level. Weight in a distant band can pull a mark far out, and the centre too.", "The shares of the highest filled and the lowest empty state are means over any states that are degenerate with them. Those within 0.3 eV can differ, since a flatter band nearby can outweigh that state.", "These states are calculated without spin–orbit coupling, which would split Sb 5p.", "The remaining notes are on the crystal's structure and ground state.", "The gap in r²SCAN+rVV10 is typically 20 to 30% too narrow, by our tests.", "With spin–orbit coupling a gap in r²SCAN+rVV10 is usually too narrow, so it needn't be nearer the real one than the gap without."], "caution": "Some of these results are doubtful; see the notes after them.", "structure": {"cell": {"a": 5.892, "c": 27.878}, "sites": [["K", "3a", 0, 0, 0], ["K", "6c", 0, 0, 0.1364], ["K", "6c", 0, 0, 0.2834], ["Cu", "3b", 0, 0, 0.5], ["Sb", "6c", 0, 0, 0.4114]], "relaxed_in": "r²SCAN+rVV10", "starting_structure": "a calculated one from the Materials Project"}, "values": {"filled_shells": {"K 3p": {"electrons_per_atom": 6.0, "centre_eV": -14.97, "lower_mark_eV": -15.5, "upper_mark_eV": -14.6}, "Cu 3d": {"electrons_per_atom": 9.8, "centre_eV": -1.96, "lower_mark_eV": -2.4, "upper_mark_eV": -1.4}, "Sb 5s": {"electrons_per_atom": 1.7, "centre_eV": -8.02, "lower_mark_eV": -8.3, "upper_mark_eV": -6.7}, "Sb 5p": {"electrons_per_atom": 4.7, "centre_eV": -0.98, "lower_mark_eV": -2.5, "upper_mark_eV": -0.2}}, "shares_within_0.3_eV_of_the_valence_band_top_percent": {"Sb 5p": 78, "Cu 3d": 14, "the rest": 8}, "shares_within_0.3_eV_of_the_conduction_band_bottom_percent": {"Sb 5s": 9, "Sb 5p": 6, "Cu 3d": 2, "the rest": 83}, "shares_of_the_highest_filled_state_percent": {"Sb 5p": 81, "Cu 3d": 13, "the rest": 6}, "shares_of_the_lowest_empty_state_percent": {"Sb 5s": 30, "Cu 3d": 6, "Sb 5p": 2, "the rest": 62}}, "ground_state": {"method": "r²SCAN+rVV10", "program": "our DFT code", "energy_above_hull_meV_per_atom": 4, "magnetic_order": "none"}, "notes_on_the_results": {"notes": ["The highest energy at which K 3p holds most of the states is −14.56 eV, and the next band begins 6.15 eV above that.", "The rest of the states lies in shells that aren't named, such as most elements' outer s, or in no orbital, as between the atoms. At the conduction-band bottom it is so large that the named shells are a poor description. Most metals' empty p shells aren't projected on, so their neighbours' counts and shares take in part of that weight.", "The remaining notes are on the crystal's structure and ground state.", "An estimate puts this formula's other structure higher. It rests on a stored DFT result in our DFT code's r²SCAN, shifted by a fit to the scale of our DFT code's r²SCAN+rVV10. Only the shift depends on a structure that a learned potential relaxed."]}, "run_times": {"this_property": ["Our DFT code, r²SCAN+rVV10 single point with density of states (8 atoms, 5×5×5 k-mesh, 11×11×11 k-mesh for the density of states): 24 s on 16 vCPUs (AMD EPYC)."]}}